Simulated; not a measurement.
{"material": "anatase TiO₂ with 1 Ca for Ti and 2 interstitial H in 16 formula units, in the lowest arrangement found, stress-free", "wanted": "its permittivity, soft modes and gap, as a capacitor's dielectric", "series": ["anatase TiO₂ with 1 Ca for Ti in 16 formula units, made neutral, in the lowest arrangement found, stress-free: what makes it neutral changes", "anatase TiO₂ with 1 M for Ti and 2 interstitial H in 16 formula units, in the lowest arrangement found, stress-free: M changes", "anatase TiO₂ with n times 1 Ca for Ti and 2 interstitial H, in the lowest arrangement found, stress-free: the share changes"], "method": "Plane-wave PAW DFT in VASP 6.6.1 (a patched build, r10), at 0 K and without spin, in a neutral periodic cell, Ti₁₅CaH₂O₃₂. It has a cutoff of 600 eV, mostly the GW potentials, a correction for Pulay stress, and 4 k-points, moved a quarter of a step off Γ. The learned potential PET-MAD relaxed all 300 distinct arrangements of the added and missing atoms. It then searched for distortions from 222 shaken starts, and PBEsol relaxed its lowest 3 minima and went on from the lowest. The arrangements had two searches, of which the second and longer favoured symmetric ones, and replaced the first only if PBEsol put it 3 meV per formula unit lower. Each functional relaxed the atoms and the lattice itself, and went on downhill wherever a vibration at Γ was unstable, alone or with a strain, whose stiffness was taken from the learned potential. So only distortions with this cell's period were tried. Force constants are by central differences: along all 147 directions in PBEsol, and along the soft and polar ones (24 in r²SCAN+rVV10 and 26 in the LDA) in the others, with PBEsol's between the rest. Optical permittivities and Born charges are by perturbation theory, which VASP doesn't have for meta-GGAs. So each permittivity that is labelled r²SCAN+rVV10 has that functional's structure and forces, but PBEsol's optical part and Born charges on that structure. For fields of 1 MV/cm, the atoms are relaxed at fixed strain under the field's forces on their zero-field Born charges, with the symmetry that the field leaves. Gaps are on a finer mesh through Γ. A hybrid's is for the r²SCAN+rVV10 structure, as PBEsol's gap there plus the hybrid's change from it on a coarse mesh. The dielectric-dependent hybrid is PBE0 with its share of exact exchange set to 1 over PBEsol's mean optical permittivity there.", "definitions": "Permittivities are relative and at fixed strain, for one domain with classical ions at 0 K, and have no part from moving walls, hopping defects or carriers. a, b and c are the conventional axes of the ideal anatase structure, as this cell deforms them. Where it shears them, values along a, b and c are along the three perpendicular directions that lie nearest to them. A mean is a third of the trace. A numerical range is for every force constant being 0.1 eV/Å² stiffer or softer, and a permittivity is given as over a value where a direction that carries a dipole is too flat to resolve. The permittivity between two fields is the change in electric displacement over the change in field, each applied to the relaxed cell. An axis's soft mode is the lowest transverse vibration that gives at least a tenth of the ions' permittivity along it, or else the one that gives most. Where several give about a tenth, a slight change in the forces can change which that is. A negative frequency is an imaginary one. A polar distortion is one that allows a polarisation which the ions on their ideal sites wouldn't, and may be only a dopant's off-centring. Shifts are from the nearest ideal sites, less the anions' mean shift. Their polarisation has no part from the electrons, and includes that of the atoms that move around a dopant or vacancy, which isn't ferroelectricity. Space groups hold within 0.012 Å, and coordinations are Hoppe's effective ones. A cell's framework is the bonds of the cations on Ti's sites, up to 1.3 times each one's mean length. The cell counts as its phase while it keeps most of the ideal framework's bonds, gains few others, and keeps roughly its shape, so it may be tilted, distorted, or rebuilt around a dopant.", "known_errors": ["Against measurements, where the first method is judged by marks that were set beforehand. In these checks alone, a cell with any polar distortion counts as having a 1/ε of 0, since none of the measured crystals is ferroelectric.", "1/ε of rutile, anatase, SnO₂ and GeO₂ at room temperature, in r²SCAN+rVV10, PBEsol and the LDA: 7 values are off by a mean 27%, 31% and 21%, or with signs −23%, −31% and −19% (mark 20%). That misses.", "1/ε of rutile, titanates and BaZrO₃ under 50 K, in r²SCAN+rVV10, PBEsol and the LDA: 6 values are off by a mean 32%, 49% and 31%, or with signs −27%, −49% and −2.7% (mark 20%). That misses.", "1/ε between undoped oxides or their axes, in r²SCAN+rVV10, PBEsol and the LDA: 20 changes are off by 23%, 24% and 26% of their mean size (mark 50%); the sign is right in 20, 20 and 20 of 20 (mark 80%). That passes. Scored again afterwards, with each polar cell's own permittivity: 20 changes are off by 24%, 26% and 26% of their mean size; the sign is right in 20, 19 and 20 of 20.", "1/ε with doping or alloying, in rutile, perovskites and MgO, where Al in rutile has only a sign, in r²SCAN+rVV10, PBEsol and the LDA: 7 changes are off by 132%, 122% and 136% of their mean size (mark 50%); the sign is right in 8, 5 and 7 of 10 (mark 80%). That misses. Scored again afterwards, with each polar cell's own permittivity: 7 changes are off by 62%, 72% and 63% of their mean size; the sign is right in 8, 6 and 7 of 10.", "SrTiO₃'s permittivity between ±1 MV/cm at room temperature, from a fit that is probably extrapolated, and which of two directions in rutile a field lowers more, in r²SCAN+rVV10, PBEsol and the LDA: 1 value is off by 39%, 54% and 17%, or with signs 39%, 54% and 17% (mark 30%); the sign is right in 1, 1 and 1 of 1 (mark 100%). That misses.", "Undoped oxides' soft modes at room temperature, in r²SCAN+rVV10, PBEsol and the LDA: 11 values are off by a mean 17%, 27% and 15%, or with signs −14%, −27% and −9% (mark 15%). That misses.", "Undoped oxides' lattice constants at room temperature, in r²SCAN+rVV10, PBEsol and the LDA: 12 values are off by a mean 0.2%, 0.3% and 1.2%, or with signs −0.2%, −0.3% and −1.2% (mark 0.5%). That passes.", "Undoped oxides' optical permittivity, which for the first method is PBEsol's on its structure, in r²SCAN+rVV10, PBEsol and the LDA: 7 values are off by a mean 15%, 16% and 15%, or with signs 15%, 16% and 15% (mark 10%). That misses.", "Undoped oxides' gaps, mostly optical ones, in HSE06, the dielectric-dependent hybrid, r²SCAN+rVV10, PBEsol and the LDA: 18 values are off by a mean 8%, 6%, 29%, 42% and 40%, or with signs −2.6%, 3.0%, −29%, −42% and −40% (mark 10%); 11 changes are off by 38%, 20%, 38%, 48% and 43% of their mean size (mark 50%); the sign is right in 10, 11, 10, 9 and 10 of 11 (mark 80%). That passes.", "A ferroelectric cell's permittivity is that of one frozen domain. So a dopant or strain that makes it more polar can lower it here, and yet raise it at room temperature, by bringing the Curie point nearer. No such permittivity has a check against measurements.", "A finer k-mesh moved a soft mode's force constant by up to 0.1 eV/Å² in rutile, anatase and SrTiO₃, which is about 3% of a permittivity of 100, and 30% of one of 1,000. Equivalent axes can differ by as much. Four cases were repeated whole on finer meshes, which moved their gaps by under 1%.", "In the first 63 repeats in Quantum ESPRESSO, with other potentials, PBEsol's 1/ε differed by a median 3%. Soft crystals differed more: KTaO₃'s permittivity was about 330 here and 2,500 there, and BaO's 109 and 75.", "A doped cell is one arrangement, and not an average over them. So the arrangement, and the cell's shape, can decide the sign of a change, and of a trend with the share.", "The learned potential slightly favours polar forms. Of the first 135 cells that were searched again from another seed, two ended lower, by 1 and 4 meV per formula unit. "], "static_permittivity_along_a_b_c": {"r²SCAN+rVV10": [50.4, 50.4, 27.6], "PBEsol": [53.9, 53.9, 28.7], "LDA": [43.5, 43.5, 24.7]}, "mean_static_permittivity": {"r²SCAN+rVV10": 42.8, "PBEsol": 45.5, "LDA": 37.2}, "principal_static_permittivities": {"r²SCAN+rVV10": [27.6, 47.7, 53.2], "PBEsol": [28.7, 51.6, 56.1], "LDA": [24.7, 42.5, 44.4]}, "optical_permittivity_along_a_b_c": {"PBEsol on the r²SCAN+rVV10 structure": [6.31, 6.31, 5.88], "PBEsol": [6.3, 6.3, 5.88], "LDA": [6.36, 6.36, 5.9]}, "along b (the most polarisable axis in PBEsol)": {"static_permittivity's_numerical_range": {"r²SCAN+rVV10": [48.7, 54.6], "PBEsol": [52.1, 57.1], "LDA": [42.6, 44.5]}, "permittivity_between_fields_of_±1_MV_per_cm": {"r²SCAN+rVV10": 49.9, "PBEsol": 53.5, "LDA": 43.3}, "polarisation_gained_in_each_field_uC_per_cm2": {"r²SCAN+rVV10": [4.33, 4.34], "PBEsol": [4.6, 4.69], "LDA": [3.75, 3.75]}, "energy_stored_in_each_field_J_per_cm3": {"r²SCAN+rVV10": [2.15, 2.16], "PBEsol": [2.29, 2.34], "LDA": [1.87, 1.87]}}, "soft_mode_along_a_b_c_per_cm": {"r²SCAN+rVV10": [263, 263, 57], "PBEsol": [251, 251, 300], "LDA": [259, 259, 321]}, "its_share_of_the_ions'_permittivity": {"r²SCAN+rVV10": [0.17, 0.17, 0.11], "PBEsol": [0.14, 0.14, 0.2], "LDA": [0.13, 0.13, 0.14]}, "the_cell's_lowest_and_highest_optical_vibration_per_cm": {"PBEsol": [64, 3450]}, "gap_eV": {"r²SCAN+rVV10": 2.57, "PBEsol": 2.21, "LDA": 2.25, "HSE06": 3.74, "dielectric-dependent hybrid": 3.66}, "dielectric-dependent_hybrid's_share_of_exact_exchange": 0.162, "space_group": {"r²SCAN+rVV10": "C2, whose arrangement is itself polar", "PBEsol": "C2, barely polar", "LDA": "C2, barely polar"}, "a_b_c_A": {"r²SCAN+rVV10": [3.79, 3.79, 9.78], "PBEsol": [3.786, 3.786, 9.789], "LDA": [3.752, 3.752, 9.693]}, "angles_deg": {"r²SCAN+rVV10": [89.7, 89.7, 90.0], "PBEsol": [89.7, 89.7, 90.0], "LDA": [89.7, 89.7, 90.0]}, "volume_per_formula_unit_A3": {"r²SCAN+rVV10": 35.12, "PBEsol": 35.08, "LDA": 34.11}, "mean_polar_shift_of_Ti_along_a_b_c_A": {"r²SCAN+rVV10": [0.011, -0.011, 0.0], "PBEsol": [0.009, -0.009, 0.0], "LDA": [0.005, -0.005, 0.0]}, "polarisation_of_the_ions'_shifts_by_formal_charges_uC_per_cm2": {"r²SCAN+rVV10": 1.0, "PBEsol": 0.5, "LDA": 0.9}, "what_explains_them_in_r²SCAN+rVV10": {"by_element": {"Ti": {"mean_bond_A": 1.941, "shortest_bond_A": 1.821, "coordination": 5.7, "largest_shift_A": 0.14, "mean_PBEsol_born_charge_along_a_b_c_e": [6.23, 6.23, 5.56]}, "Ca": {"mean_bond_A": 2.239, "shortest_bond_A": 2.214, "coordination": 6.0, "largest_shift_A": 0.03, "mean_PBEsol_born_charge_along_a_b_c_e": [2.55, 2.55, 2.62]}, "O": {"largest_shift_A": 0.61, "mean_PBEsol_born_charge_along_a_b_c_e": [-3.04, -3.04, -2.71]}, "H": {"mean_bond_A": 0.97, "shortest_bond_A": 0.97, "coordination": 1.0, "largest_shift_A": 0.62, "mean_PBEsol_born_charge_along_a_b_c_e": [0.56, 0.56, 0.36]}}, "framework's_bonds": {"ideal": 96, "lost": 2, "new": 0}, "valence_edge": {"over_the_mean_potential_at_the_oxygen_cores_eV": 122.42, "elements'_shares": {"O": 0.97}}, "conduction_edge": {"over_the_mean_potential_at_the_oxygen_cores_eV": 124.99, "elements'_shares": {"Ti": 0.96}}}, "changes": {"from": "anatase TiO₂, stress-free", "1000 over the mean static permittivity": {"r²SCAN+rVV10": 2.4, "PBEsol": 2.7, "LDA": 4.5, "methods_agree_on_the_sign": "yes"}, "the permittivity between fields of ±1 MV/cm along the most polarisable axis": {"r²SCAN+rVV10": -7.4, "PBEsol": -9.1, "LDA": -9.8, "methods_agree_on_the_sign": "yes"}, "the gap, in eV": {"r²SCAN+rVV10": 0.02, "PBEsol": 0.07, "LDA": 0.14, "HSE06": 0.05, "dielectric-dependent hybrid": 0.16, "methods_agree_on_the_sign": "too close to tell"}}, "r²SCAN+rVV10_structure": {"cell_A": [[7.58, -0.001, 0.019], [-0.001, 7.58, 0.019], [0.024, 0.024, 9.78]], "fractional_positions": {"Ti": "0.0047 0.9987 0.0010; 0.2513 0.2453 0.4990; 0.0033 0.2467 0.2500; 0.2545 0.9955 0.7500; 0.9912 0.4952 0.0122; 0.2528 0.7474 0.4953; 0.9989 0.7522 0.2487; 0.2489 0.4976 0.7434; 0.5026 0.9972 0.0047; 0.7548 0.2588 0.4878; 0.4978 0.2511 0.2513; 0.7524 0.0011 0.7566; 0.5099 0.4932 0.0084; 0.7568 0.7401 0.4916; 0.5023 0.7477 0.2500", "Ca": "0.7533 0.4967 0.7500", "O": "0.0031 0.0003 0.2047; 0.2519 0.2412 0.7007; 0.9999 0.2265 0.4530; 0.2546 0.9773 0.9589; 0.2727 0.9954 0.5411; 0.0235 0.2501 0.0470; 0.2497 0.2469 0.2953; 0.0088 0.9981 0.7993; 0.0015 0.4993 0.2153; 0.2521 0.7477 0.7020; 0.0005 0.7693 0.4530; 0.2516 0.5619 0.9967; 0.2325 0.4969 0.5446; 0.9839 0.7542 0.0471; 0.2499 0.7509 0.2915; 0.0301 0.4810 0.8202; 0.4991 0.0001 0.2085; 0.7690 0.2199 0.6798; 0.4958 0.2661 0.4529; 0.7531 0.0175 0.9554; 0.6881 0.9984 0.5033; 0.4807 0.2495 0.0470; 0.7507 0.2485 0.2847; 0.5023 0.9979 0.7980; 0.4991 0.4990 0.2117; 0.7689 0.7773 0.6837; 0.4961 0.7298 0.4526; 0.7511 0.4920 0.9838; 0.7580 0.4989 0.5162; 0.5202 0.7539 0.0474; 0.7510 0.7509 0.2883; 0.4727 0.4811 0.8163", "H": "0.2520 0.6899 0.0001; 0.5601 0.9980 0.4999"}}, "run_times": ["a search with the learned potential PET-MAD (50 atoms): 854 s on 16 vCPUs (AMD EPYC).", "a search with the learned potential PET-MAD (50 atoms): 575 s on 32 vCPUs (AMD EPYC).", "PBEsol relaxation in VASP, 4 runs (50 atoms): 289 to 764 s each on 32 vCPUs (AMD EPYC).", "PBEsol forces on displaced atoms in VASP, 7 runs (50 atoms): 1,277 to 2,509 s each on 32 vCPUs (AMD EPYC, Intel Xeon).", "r²SCAN+rVV10 relaxation in VASP, 2 runs (50 atoms): 896 to 2,265 s each on 32 vCPUs (AMD EPYC).", "PBEsol permittivity and Born charges by perturbation theory in VASP, 2 runs (50 atoms): 1,824 to 2,039 s each on 32 vCPUs (AMD EPYC).", "r²SCAN+rVV10 forces on displaced atoms in VASP, 5 runs (50 atoms): 847 to 1,914 s each on 32 vCPUs (AMD EPYC, Intel Xeon).", "r²SCAN+rVV10 relaxation under constant forces in VASP, 3 runs (50 atoms): 758 to 1,611 s each on 32 vCPUs (AMD EPYC).", "r²SCAN+rVV10 levels on a fine mesh in VASP (50 atoms): 1,697 s on 32 vCPUs (Intel Xeon).", "PBEsol relaxation under constant forces in VASP, 2 runs (50 atoms): 347 to 562 s each on 32 vCPUs (AMD EPYC).", "PBEsol levels on a fine mesh in VASP, 2 runs (50 atoms): 773 to 981 s each on 32 vCPUs (AMD EPYC).", "LDA relaxation in VASP (50 atoms): 600 s on 32 vCPUs (AMD EPYC).", "LDA forces on displaced atoms in VASP, 3 runs (50 atoms): 446 to 1,444 s each on 32 vCPUs (AMD EPYC, Intel Xeon).", "LDA permittivity and Born charges by perturbation theory in VASP (50 atoms): 1,868 s on 32 vCPUs (AMD EPYC).", "LDA relaxation under constant forces in VASP, 2 runs (50 atoms): 207 to 305 s each on 32 vCPUs (AMD EPYC, Intel Xeon).", "LDA levels on a fine mesh in VASP (50 atoms): 852 s on 32 vCPUs (AMD EPYC).", "HSE06 single point in VASP (50 atoms): 1,239 s on 32 vCPUs (AMD EPYC).", "dielectric-dependent hybrid single point in VASP (50 atoms): 1,606 s on 32 vCPUs (AMD EPYC)."]}